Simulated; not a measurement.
{"material": "amorphous Sr₀.₈Zr₀.₂O₁.₂ on GaN", "family": "amorphous insulators on GaN and silicon carbide", "design": {"channel": "GaN", "host": "Sr", "guest": "Zr", "share": 0.2, "nitrogen": 0}, "what": "one cell of amorphous Sr₀.₈Zr₀.₂O₁.₂", "formula": "Sr36Zr9O54", "method": "Quenched from the melt with the learned potential PET-MAD, which also gave the vibrations, and relaxed with its cell in r²SCAN (our DFT code). The gap with vibrations is from one snapshot, so its difference from the gap at rest is noisy. A gap is at Γ. It passes over one filled level for every 20 anions, and up to as many empty ones that are spread over fewer than ten atoms. Our DFT code is version 0.2.0, and VASP is version 6.6.1, in our patched build r10. PET-MAD gives forces in two ways, as the gradient of its energy and by a quicker direct prediction, which needn't agree with it. This cell was quenched with the gradient, and the glasses in the method's own check against measurements with the direct forces. The optical permittivity is from r²SCAN in VASP.", "check_against_measurements": {"summary": "Barriers for holes were compared with 18 photoemission values from three groups, mostly of simple oxides on GaN. A change of insulator within one group's values was 0.63 eV off, against 1.03 eV for predicting no change, but among the metal oxides alone it was hardly better than predicting no change. Barriers for electrons failed the same check (1.6 eV off, no better than no change), and oxynitrides, the interface's own dipole and the other properties are unchecked.", "properties": {"barrier for holes": {"bar": "missed, with an error in a change of 0.63 eV, where 0.5 was allowed and predicting no change gives 1.03", "least_change_taken_as_resolved": "0.65 eV"}}, "failed": {"barrier for electrons": "an error in a change of 1.63 eV, against a bar of 0.50 and 1.60 for predicting no change"}}, "known_limit": "Against 12 measured cases on GaN and SiC, ten of this method's conduction edges were within about 0.8 eV, as often high as low. MgO's was about 3 eV too low, and that of an oxide of Al and Ti 1.5 eV too high. So a change in the barrier for electrons between insulators was no better than predicting none.", "caveats": ["By our own rule, a cell is partly crystallised if its cations' strongest Bragg peak is over half a perfect crystal's. Glassy ones have 0.15 to 0.4 of it, and some lie between.", "The hybrid's gaps of these glasses can miss those of real films by about 2 eV either way. Silica's is 9.9 eV against a measured 8.9 (Afanas'ev and Stesmans, 2000), and MgO's barriers on GaN are 2.3 eV for holes and 0.1 for electrons, against a measured 1.2 and 2.8 (Supardan and colleagues, 2019)."], "quench_ps": 13.8, "partly_crystallised": false, "density_g_cm3": 4.591, "optical_permittivity_zz": 3.482, "gap_ev": {"r2scan": 3.208, "hse06": 4.159, "dielectric_dependent_pbe0": 5.203, "dielectric_dependent_pbe0_with_vibrations": 4.879}, "cations": {"Sr": {"anions_around": 5.5, "median_bond_angstrom": 2.536}, "Zr": {"anions_around": 5.444, "median_bond_angstrom": 2.09}}, "largest_force_left_ev_angstrom": 0.098, "structure_from_learned_potential": {"lattice_angstrom": [[12.182, 0.0, 0.0], [0.0, 12.182, 0.0], [0.0, 0.0, 12.182]], "sites_fractional": [["Sr", 0.8104, 0.1895, 0.879], ["O", 0.7543, 0.0574, 0.5457], ["O", 0.0248, 0.8632, 0.9965], ["Sr", 0.3686, 0.9035, 0.6342], ["Sr", 0.9555, 0.7047, 0.0936], ["Sr", 0.6823, 0.759, 0.1588], ["Sr", 0.6605, 0.4326, 0.306], ["Sr", 0.505, 0.6843, 0.7369], ["O", 0.9345, 0.3379, 0.9511], ["O", 0.7994, 0.7929, 0.4718], ["O", 0.5105, 0.8763, 0.8052], ["Sr", 0.5067, 0.0147, 0.3505], ["O", 0.2389, 0.4855, 0.5849], ["Zr", 0.4177, 0.5449, 0.2072], ["O", 0.4974, 0.5491, 0.3467], ["Sr", 0.8959, 0.185, 0.5999], ["Sr", 0.3277, 0.4446, 0.7617], ["O", 0.4725, 0.062, 0.5582], ["Sr", 0.6079, 0.0967, 0.071], ["Sr", 0.9359, 0.9762, 0.1292], ["O", 0.5625, 0.9056, 0.0404], ["O", 0.0831, 0.3728, 0.3942], ["Zr", 0.2714, 0.0563, 0.1554], ["O", 0.5056, 0.4018, 0.1528], ["Sr", 0.908, 0.4566, 0.4821], ["Sr", 0.1322, 0.6525, 0.663], ["Zr", 0.9002, 0.7103, 0.3641], ["O", 0.2125, 0.903, 0.5186], ["Sr", 0.8079, 0.6355, 0.8656], ["Sr", 0.1473, 0.3154, 0.1092], ["Sr", 0.1622, 0.5587, 0.9485], ["O", 0.2889, 0.4277, 0.2003], ["Zr", 0.0238, 0.2223, 0.3469], ["O", 0.7327, 0.7957, 0.7651], ["Sr", 0.4363, 0.4429, 0.5084], ["Sr", 0.7793, 0.9665, 0.374], ["O", 0.5117, 0.7922, 0.5759], ["Sr", 0.4007, 0.0014, 0.9168], ["O", 0.2843, 0.6506, 0.8004], ["O", 0.5091, 0.3528, 0.6777], ["Sr", 0.3895, 0.2897, 0.0197], ["O", 0.5543, 0.3169, 0.4108], ["O", 0.237, 0.2729, 0.6945], ["O", 0.3012, 0.2785, 0.4638], ["O", 0.8136, 0.5542, 0.0477], ["Sr", 0.1413, 0.5353, 0.287], ["Sr", 0.6406, 0.9299, 0.6387], ["Zr", 0.6558, 0.4503, 0.6973], ["O", 0.7768, 0.7966, 0.9869], ["O", 0.0144, 0.5941, 0.826], ["Zr", 0.9026, 0.4171, 0.087], ["Zr", 0.8062, 0.2024, 0.2256], ["Sr", 0.6275, 0.2079, 0.5447], ["O", 0.3167, 0.9578, 0.2901], ["O", 0.9684, 0.2938, 0.1922], ["Sr", 0.6275, 0.4846, 0.0286], ["Sr", 0.4126, 0.183, 0.7098], ["O", 0.8034, 0.5824, 0.3358], ["O", 0.854, 0.8236, 0.2381], ["O", 0.8589, 0.2768, 0.3893], ["O", 0.6724, 0.1169, 0.2703], ["O", 0.9662, 0.1064, 0.7798], ["O", 0.8108, 0.1235, 0.0782], ["O", 0.2848, 0.9224, 0.0574], ["O", 0.0438, 0.5069, 0.1085], ["O", 0.7548, 0.3491, 0.1484], ["Sr", 0.2055, 0.8027, 0.3529], ["O", 0.4886, 0.1738, 0.9067], ["Sr", 0.9402, 0.423, 0.7713], ["Sr", 0.2539, 0.085, 0.4397], ["O", 0.9907, 0.6433, 0.493], ["Sr", 0.1792, 0.8449, 0.8864], ["O", 0.2518, 0.0104, 0.7782], ["Sr", 0.8744, 0.7234, 0.6358], ["O", 0.304, 0.6656, 0.2404], ["O", 0.7539, 0.3053, 0.7004], ["O", 0.6234, 0.5305, 0.8366], ["Sr", 0.4218, 0.8161, 0.161], ["O", 0.2365, 0.3834, 0.9259], ["O", 0.5807, 0.5532, 0.594], ["Sr", 0.9066, 0.9185, 0.8474], ["O", 0.0752, 0.1562, 0.4932], ["O", 0.0315, 0.8281, 0.7236], ["O", 0.7161, 0.0159, 0.8723], ["O", 0.015, 0.3547, 0.6142], ["Zr", 0.6521, 0.8746, 0.9016], ["O", 0.8056, 0.5332, 0.6753], ["O", 0.1673, 0.1542, 0.258], ["Sr", 0.144, 0.1886, 0.8463], ["O", 0.2327, 0.1553, 0.0252], ["O", 0.0448, 0.7109, 0.2756], ["Sr", 0.0933, 0.9911, 0.6433], ["O", 0.5818, 0.8494, 0.3018], ["O", 0.922, 0.0904, 0.2889], ["Sr", 0.4038, 0.2856, 0.2938], ["O", 0.5194, 0.6358, 0.1099], ["Zr", 0.1717, 0.3378, 0.5524], ["Sr", 0.6057, 0.6982, 0.4428], ["O", 0.4195, 0.1268, 0.168]]}, "structure_after_r2scan": {"lattice_angstrom": [[11.84, -0.152, -0.526], [-0.152, 12.114, -0.182], [-0.526, -0.182, 12.23]], "sites_fractional": [["Sr", 0.7808, 0.2083, 0.8856], ["O", 0.7814, 0.0504, 0.5532], ["O", 0.0606, 0.9809, 0.0513], ["Sr", 0.3914, 0.8913, 0.6259], ["Sr", 0.9815, 0.7066, 0.1251], ["Sr", 0.6922, 0.744, 0.1563], ["Sr", 0.642, 0.4266, 0.3232], ["Sr", 0.5208, 0.6862, 0.756], ["O", 0.9075, 0.3637, 0.974], ["O", 0.807, 0.7911, 0.488], ["O", 0.521, 0.8896, 0.8043], ["Sr", 0.4867, 0.0044, 0.3213], ["O", 0.2288, 0.4953, 0.54], ["Zr", 0.4101, 0.5383, 0.1947], ["O", 0.4693, 0.5509, 0.3488], ["Sr", 0.9073, 0.1897, 0.6221], ["Sr", 0.309, 0.476, 0.7497], ["O", 0.4994, 0.0394, 0.5407], ["Sr", 0.5928, 0.1153, 0.0846], ["Sr", 0.8968, 0.9721, 0.1458], ["O", 0.5855, 0.9159, 0.0377], ["O", 0.0252, 0.3627, 0.4223], ["Zr", 0.2339, 0.0226, 0.1033], ["O", 0.4907, 0.3938, 0.1548], ["Sr", 0.8733, 0.4555, 0.5125], ["Sr", 0.1667, 0.6782, 0.5843], ["Zr", 0.9042, 0.6994, 0.3874], ["O", 0.2213, 0.8519, 0.5106], ["Sr", 0.8193, 0.6403, 0.8982], ["Sr", 0.0339, 0.1987, 0.0443], ["Sr", 0.1754, 0.5308, 0.0349], ["O", 0.271, 0.4278, 0.179], ["Zr", 0.064, 0.2096, 0.3391], ["O", 0.7244, 0.7783, 0.7855], ["Sr", 0.4294, 0.4385, 0.5053], ["Sr", 0.7786, 0.9559, 0.3812], ["O", 0.5307, 0.7617, 0.5843], ["Sr", 0.3926, 0.0179, 0.8874], ["O", 0.2975, 0.6758, 0.7539], ["O", 0.4954, 0.4316, 0.6974], ["Sr", 0.3563, 0.2872, 0.0136], ["O", 0.4693, 0.2623, 0.4291], ["O", 0.2905, 0.2889, 0.6457], ["O", 0.2233, 0.2866, 0.4004], ["O", 0.799, 0.5705, 0.0807], ["Sr", 0.1356, 0.4901, 0.3167], ["Sr", 0.6605, 0.9282, 0.6409], ["Zr", 0.6727, 0.4527, 0.6993], ["O", 0.812, 0.8264, 0.0059], ["O", 0.037, 0.64, 0.9266], ["Zr", 0.8856, 0.4303, 0.119], ["Zr", 0.8034, 0.2144, 0.2525], ["Sr", 0.6445, 0.1905, 0.4942], ["O", 0.3031, 0.9315, 0.2333], ["O", 0.9657, 0.297, 0.2144], ["Sr", 0.6158, 0.4664, 0.0241], ["Sr", 0.4907, 0.2331, 0.7236], ["O", 0.7912, 0.5811, 0.3449], ["O", 0.8681, 0.8122, 0.2614], ["O", 0.7798, 0.2965, 0.3972], ["O", 0.6687, 0.1102, 0.2813], ["O", 0.969, 0.1539, 0.8187], ["O", 0.8089, 0.139, 0.0864], ["O", 0.2864, 0.9029, 0.997], ["O", 0.0269, 0.5188, 0.1507], ["O", 0.7385, 0.3515, 0.1657], ["Sr", 0.2392, 0.783, 0.3282], ["O", 0.5076, 0.2072, 0.9132], ["Sr", 0.0002, 0.4474, 0.8238], ["Sr", 0.318, 0.1386, 0.5151], ["O", 0.9745, 0.6309, 0.5283], ["Sr", 0.1737, 0.7762, 0.8668], ["O", 0.2793, 0.0453, 0.7079], ["Sr", 0.8751, 0.7239, 0.6624], ["O", 0.2906, 0.6597, 0.1691], ["O", 0.7012, 0.2876, 0.7019], ["O", 0.6466, 0.5368, 0.8444], ["Sr", 0.4246, 0.8103, 0.1155], ["O", 0.2132, 0.392, 0.8933], ["O", 0.6521, 0.4866, 0.5385], ["Sr", 0.9481, 0.9615, 0.8676], ["O", 0.0897, 0.158, 0.5108], ["O", 0.0348, 0.8472, 0.7315], ["O", 0.744, 0.0176, 0.8428], ["O", 0.0407, 0.3526, 0.661], ["Zr", 0.6739, 0.8894, 0.9037], ["O", 0.8373, 0.5227, 0.7177], ["O", 0.1548, 0.1462, 0.2174], ["Sr", 0.1695, 0.203, 0.7898], ["O", 0.2202, 0.1396, 0.9757], ["O", 0.0618, 0.6853, 0.3246], ["Sr", 0.1048, 0.9698, 0.6], ["O", 0.5828, 0.8385, 0.2953], ["O", 0.9228, 0.1012, 0.3145], ["Sr", 0.3506, 0.2637, 0.2626], ["O", 0.5186, 0.622, 0.1011], ["Zr", 0.1516, 0.3437, 0.5463], ["Sr", 0.6125, 0.6915, 0.4352], ["O", 0.3976, 0.112, 0.1362]]}, "run_times": ["r²SCAN and HSE06 on the channel's crystal in our DFT code (4 atoms): 11 s on 16 vCPUs (Intel Xeon).", "melt and quench of the insulator on the channel with PET-MAD, 10 runs (287 atoms): 1,394 to 1,712 s each on 16 vCPUs (AMD EPYC).", "r²SCAN relaxation of the stack in our DFT code, 10 runs (377 atoms): 481 to 1,239 s each on 16 vCPUs (AMD EPYC, Intel Xeon).", "melt, quench and vibrations of the glass with PET-MAD, on its energy's gradient, 6 runs (99 atoms): 2,313 to 2,457 s each on 4 vCPUs (AMD EPYC).", "r²SCAN relaxation of the glass in our DFT code, 6 runs (99 atoms): 194 to 724 s each on 16 vCPUs (AMD EPYC, Intel Xeon).", "levels of the glass in our DFT code, once with HSE06 and twice with dielectric-dependent PBE0, 6 runs (99 atoms): 250 to 419 s each on 16 vCPUs (AMD EPYC)."]}